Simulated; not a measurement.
{"formula": "FrUF6", "space_group": "R-3", "property": "refractive index and optical absorption", "method": {"name": "r²SCAN+U by independent particles, moved to HSE06's gap, without excitons, local fields, phonons or spin–orbit coupling", "program": "dft", "known_error": "We have no test on magnets, and in our tests on 54 other crystals with direct gaps over 1.2 eV, it missed the refractive index measured below the gap by 3% on average."}, "notes": ["In a magnet one shift for all transitions is crude, and those within an ion's own shell, which colour many such crystals, are missing. With uranium, spin–orbit coupling could lower the edge by anything from almost nothing to about 1.2 eV, and no value from this spectrum is corrected for that. If p, d or f levels of uranium form a band edge, spin–orbit coupling mixes them, which can brighten a weak or forbidden transition, though not one that parity forbids. r²SCAN+U misplaces the f levels of uranium, so the transitions from or to them are unreliable.", "Spin–orbit coupling, which is left out, splits a partly filled f shell, and may change the gap and this spectrum markedly.", "The onsets share the error of HSE06's gap. We have no test on such magnets, and in our tests on four magnetic dioxides of actinides HSE06 missed the measured gap by 0.3 eV on average.", "The remaining notes are on the crystal's structure and ground state.", "Rough estimates, from structures that learned potentials relaxed, put some other structures of this formula higher, and DFT didn't calculate them.", "Nearly all the compounds of Fr from which the hull is built are copies of like elements' compounds, so a missing competing phase is likelier than usual.", "The ground state's moments on uranium are the spins alone, without the orbital moments that spin–orbit coupling brings. The real moments on uranium, and their order, may be quite different, or they may vanish.", "In our tests on UO₂, CeO₂ and CeF₃, the gap in r²SCAN+U was about 1 to 3 eV too narrow (against the measured gaps in Chen and Kaltsoyannis, J. Phys. Chem. C 126, 11426, 2022; Lukens et al., Chemical Science, 2023; and Itoh et al., Journal of Luminescence, 2009).", "With spin–orbit coupling a gap in r²SCAN+U is usually too narrow, so it needn't be nearer the real one than the gap without.", "r²SCAN+U can choose the wrong magnetic order, or give one to a crystal that really has none."], "caution": "The crystal's structure or ground state is in some doubt; see the notes after the results.", "structure": {"cell": {"a": 8.142, "c": 8.466}, "sites": [["Fr", "3a", 0, 0, 0], ["U", "3b", 0, 0, 0.5], ["F", "18f", 0.0446, 0.2238, 0.6468]], "relaxed_in": "r²SCAN+U (U = 1 eV on uranium)", "starting_structure": "a guess, made by putting other elements into another crystal's structure, with its cell estimated from like compounds, by learned potentials and a fit to DFT's volumes"}, "values": {"refractive_index_at_long_wavelengths": 1.55, "electronic_permittivity": 2.39, "refractive_index_at_589_nm": 1.56, "refractive_index_at_589_nm_by_polarisation": {"across c": 1.55, "along c": 1.57}, "birefringence_at_long_wavelengths": 0.019, "birefringence_at_589_nm": 0.02, "abbe_number": 59, "onset_of_direct_absorption_at_1_per_μm_eV": 6.64, "onset_above_band_gap_eV": 2.3, "onset_of_direct_absorption_at_10_per_μm_eV": 7.03, "direct_absorption_at_589_nm_per_μm": 0, "efficiency_of_an_ideal_solar_cell_0.5_μm_thick_by_direct_absorption_percent": 0.0}, "ground_state": {"method": "r²SCAN+U", "program": "dft", "energy_above_hull_meV_per_atom": 0, "magnetic_order": "ferromagnetic", "kind_of_order_is_decided_in_this_method": false}, "notes_on_the_results": {"notes": ["Every transition is moved up by 1.31 eV, which makes the least direct gap 4.34 eV, as in HSE06. That is also its band gap.", "The transition across r²SCAN+U's least direct gap, at Γ, is forbidden or nearly so: its Kane energy 2|p|²/m is under 0.01 eV. No transition at that point up to 3.0 eV higher has a mean Kane energy of 1 eV.", "Direct absorption that is under 1 per μm, but can still matter in a thick piece, begins at the least direct gap of 4.34 eV.", "The polarisations' onsets lie close together: their spread, from where one reaches 1 per μm to where all do, is 0.04 eV.", "Up to 11 eV, the mean ε₂, smoothed by 0.1 eV, has peaks of 2.7 at 7.2 eV, 2.1 at 8.4 eV and 2.3 at 9.0 eV.", "The remaining notes are on the crystal's structure and ground state.", "The magnetic order is undecided, since the lowest states are too close to rank with confidence."]}, "run_times": {"this_property": ["HSE06 single point with band energies, 2 runs (8 atoms, 54 k-points, bands at 3 k-points, spin-polarised): 74 s to 1.9 min each on 16 vCPUs.", "PBEsol+U single point, 2 runs (8 atoms, 3×3×3 k-mesh, spin-polarised): 3 s each on 4 vCPUs (AMD EPYC).", "PBEsol+U search for the lowest filling of the orbitals (8 atoms, 3×3×3 k-mesh, spin-polarised, light settings): 35 s on 4 vCPUs (AMD EPYC).", "r²SCAN+U single point with independent-particle optics, 2 runs (8 atoms, 432 k-points, spin-polarised): 42 s (1 k-point for the optics, 28 empty bands) and 4.8 min (44 empty bands, k·p interpolation between the k-points) on 16 vCPUs (Intel Xeon).", "Together these used 2.3 vCPU-hours."]}}